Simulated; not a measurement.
{"formula": "NaGe3SbTe5", "space_group": "R3m", "property": "spin–orbit splittings at the band edges", "method": {"name": "r²SCAN with spin–orbit coupling", "program": "dft", "known_error": "In our tests on 11 semiconductors with no atom heavier than tellurium, r²SCAN's split-off energies were typically 5% under the measured ones (in Carrier and Wei, arXiv:cond-mat/0403409), while its gaps are usually too narrow, and its spin splittings have had only one test against measurement (Sakano et al., arXiv:1205.3005)."}, "notes": ["The bands, and so the gap, were made self-consistent with spin–orbit coupling, with no atom moved.", "Coordinates of k are in the reciprocal axes of the conventional cell.", "The remaining notes are on the crystal's structure and ground state.", "Without spin–orbit coupling, a narrow gap in r²SCAN+rVV10 of a compound of Sb, Te, Hg or Tl can be too wide as well as too narrow.", "With spin–orbit coupling a gap in r²SCAN+rVV10 is usually too narrow, so it needn't be nearer the real one than the gap without."], "structure": {"cell": {"a": 4.247, "c": 54.648}, "sites": [["Na", "3a", 0, 0, 0], ["Ge", "3a", 0, 0, 0.1933], ["Ge", "3a", 0, 0, 0.3989], ["Ge", "3a", 0, 0, 0.796], ["Sb", "3a", 0, 0, 0.596], ["Te", "3a", 0, 0, 0.1024], ["Te", "3a", 0, 0, 0.2965], ["Te", "3a", 0, 0, 0.4994], ["Te", "3a", 0, 0, 0.7054], ["Te", "3a", 0, 0, 0.8962]], "relaxed_in": "r²SCAN+rVV10", "starting_structure": "a calculated one, made by putting other elements into a structure from the Materials Project or the Crystallography Open Database and relaxing it with the learned potential PET-OMat"}, "values": {"r²SCAN_gap_without_the_coupling_eV": 0.89, "r²SCAN_gap_with_the_coupling_eV": 0.61, "valence_top_at": "near k = (0.01, 0.14, 0.44)", "conduction_bottom_at": "zone-boundary point k = (0, 0, 1.5)", "valence_spin_splitting_meV": 77, "conduction_spin_splitting_meV": 0, "conduction_spin_splitting_coefficient_α_eV_Å": "under 0.05"}, "ground_state": {"method": "r²SCAN+rVV10", "program": "dft", "energy_above_hull_meV_per_atom": 30, "magnetic_order": "none"}, "notes_on_the_results": {"notes": ["Without the coupling, neither edge is a threefold level that lies clear of the other bands, so no split-off energy is given.", "Spins at the valence edge: the band's two branches lie 77 meV apart. The edge is a valley away from the k-points at which time reversal makes them meet, so it has no linear coefficient. Of such points the band comes nearest to the edge at Γ, 171 meV lower, near which its branches part by 2αk, with α of 1.51 eV Å across [0 0 1] and next to nothing along it.", "Spins at the conduction edge: the band's two branches lie within 1 meV of each other. Near the zone-boundary point k = (0, 0, 1.5) they have no splitting that is linear in k, or one with a coefficient under 0.05 eV Å."]}, "run_times": {"this_property": ["r²SCAN single point, 2 runs (10 atoms): 6 s (49 k-points) and 9 s (169 k-points) on 4 vCPUs (AMD EPYC).", "r²SCAN single point with band energies, 4 runs (10 atoms, 100 k-points): from 18 s (bands at 43 k-points) to 33 s (bands at 61 k-points) on 4 vCPUs (AMD EPYC), summing to 1.7 min.", "r²SCAN+SOC single point with band energies (10 atoms, 64 k-points, with a search for the band edges over many further k-points): 1.8 min on 16 vCPUs (Intel Xeon).", "Together these used 36 vCPU-minutes."]}}